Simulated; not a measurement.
{"formula": "Ti2Al0.75Sn0.25C", "space_group": "P6_3/mmc", "property": "random alloy", "of": {"alloy": "Ti2Al1-xSnxC", "x": 0.25}, "method": {"name": "r²SCAN on a special quasirandom cell of 64 atoms, at 0 K and without the entropy of mixing", "program": "The DFT code, and icet 4.0 for the arrangement", "known_error": "We have no test on such alloys, and in our tests on eight alloys of two metals, the mixing energy missed the measured or fitted one by 17 meV per atom on average, and by 48 in Cu–Au."}, "notes": ["Neither end member was found to have moments, and the cell was calculated without spin.", "The cell holds only 4 Sn atoms, so it is a rough stand-in for a random alloy.", "The distances are means over each shared site's 12 nearest atoms.", "r²SCAN puts grey tin, the reference for Sn, about 0.1 eV per atom too far below white tin, the metal (against the real difference in Mehl et al., arXiv:2010.07168). So a metal's formation energy can be about 0.1 eV too high for each Sn atom, as our fit to measured intermetallics also finds, with a wide scatter. That changes its energy above the hull only where elemental Sn is a competing phase."], "structure": {"cell": {"a": 3.078, "c": 13.727}, "sites": [["Ti", "4f", "1/3", "2/3", 0.5829], [{"Al": 0.75, "Sn": 0.25}, "2c", "1/3", "2/3", 0.25], ["C", "2a", 0, 0, 0]], "relaxed_in": "r²SCAN", "starting_structure": "one between the relaxed Ti2AlC and Ti2SnC, both begun in the structure of Ti2AlC, which is a calculated one from the Materials Project"}, "values": {"mixing_energy_meV_per_atom": -18.7, "interaction_parameter_eV_per_shared_site": -0.399, "formation_energy_eV_per_atom": -0.813, "density_g_per_cm3": 4.65, "volume_Å3_per_atom": 14.08, "volume_above_vegards_law_percent": -0.2, "mean_nearest_neighbour_distances_Å": {"Ti–Al": 2.9, "Ti–Sn": 2.92, "Al–Al": 3.04, "Al–Sn": 3.11, "Sn–Sn": 3.2}}, "ground_state": {"method": "r²SCAN", "program": "dft", "energy_above_hull_meV_per_atom": 0}, "notes_on_the_results": {"notes": ["Among measured and predicted phases the hull is of Ti6Al2SnC3 (Cmcm) and Ti2AlC (P6_3/mmc), and lies 17 meV per atom below the end members in this structure, from which the mixing energy is taken. The alloy lies below that hull.", "The mixing energy takes the end members on their usual meshes, and would be −18.7 meV per atom with them on the cell's own k-points. In our tests on small cells of metals, the k-points left errors of up to 4 meV per atom in the mixing energy.", "The structure is the supercell's average, in Ti2AlC's symmetry, and the atoms lie up to 0.12 Å from its sites. A learned potential took the relaxation's first steps, and DFT finished it.", "The formation energy is relative to ω-Ti (lower in r²SCAN than its usual form), fcc Al, grey Sn and graphite."]}, "run_times": {"this_property": ["r²SCAN single point, 5 runs (8 atoms): from 3 s (432 k-points, light settings) to 11 s (128 k-points, spin-polarised) on 4 vCPUs, summing to 36 s.", "r²SCAN relaxation (8 atoms, 432 k-points, 6 steps): 10 s on 4 vCPUs (Intel Xeon 6975P-C).", "r²SCAN single point with band energies (8 atoms, 507 k-points, bands at 164 k-points): 7 s on 4 vCPUs (AMD EPYC 9R45).", "The learned potential PET-MAD, first guess at the structure, which DFT may not use (8 atoms): 11 s on 4 vCPUs (AMD EPYC).", "r²SCAN single point, 7 runs (8 atoms): from 6 s (363 k-points, spin-polarised, light settings) to 63 s (960 k-points) on 4 vCPUs (Intel Xeon), summing to 2.8 min.", "r²SCAN single point (64 atoms, 120 k-points): 4.6 min on 16 vCPUs (Intel Xeon).", "r²SCAN relaxation (8 atoms, 432 k-points, 6 steps): 23 s on 4 vCPUs (Intel Xeon).", "r²SCAN relaxation, 2 runs: 11 s (8 atoms, 1,024 k-points, 5 steps) and 3.7 min (64 atoms, 60 k-points, 4 steps) on 16 vCPUs (Intel Xeon).", "r²SCAN single point with band energies (8 atoms, 441 k-points, bands at 164 k-points): 21 s on 4 vCPUs (Intel Xeon).", "The learned potential PET-MAD, relaxations of the shaken end members, with the choice of their supercell (64 atoms): 36 s on 4 vCPUs (AMD EPYC).", "icet and the learned potential PET-MAD, search for a special quasirandom structure, and its relaxation to start DFT from (64 atoms): 33 s on 4 vCPUs (AMD EPYC).", "Together these used 2.6 vCPU-hours.", "Its runs, timed or not, include those on its pure end members."]}}